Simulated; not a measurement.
{"formula": "CuI", "space_group": "F-43m", "property": "relaxed structure and ground state", "method": {"name": "HSEsol", "program": "dft", "in_general": "The crystal is relaxed with density functional theory in a plane-wave PAW code, using HSEsol, a hybrid of PBEsol with a quarter of exact exchange at short range, with spin. DFT starts from a learned potential's guess (PET-MAD or PET-OMat) where that lies near the starting structure, and from the starting structure too where the guess goes far. A few collinear magnetic orders are tried wherever a moment survives, and the relaxation keeps the starting symmetry unless such an order lowers it. All this is at 0 K, for perfectly ordered crystals, without zero-point energy, spin–orbit coupling, a Hubbard U or long-range dispersion forces. Here r²SCAN relaxes each crystal first and searches its magnetic orders. HSEsol then relaxes it again on a coarser k-mesh, and its energy is corrected to the usual mesh by the change that r²SCAN shows between the two. In HSE06, where we tested it, that leaves an error of about 2 meV per atom in an insulator, and up to 20 in a metal. Where both functionals give a crystal no moments and a gap of over 0.15 eV, and r²SCAN shows that the coarser mesh displaces its structure, that is corrected in the same way.", "caveats": ["Spin–orbit coupling, which is left out, may narrow this gap. In our tests on 207 iodides, pooled over methods from PBE and r²SCAN to hybrids and G₀W₀, it took 0.2 eV off the gap in the median, and up to 0.5.", "HSEsol keeps HSE06's screening length, which HSE06's authors chose partly by its agreement with 13 solids' measured band gaps, and this crystal may have been among them."]}, "values": {"volume_Å3_per_atom": 26.89, "density_g_per_cm3": 5.88, "formation_energy_eV_per_atom": -0.363, "band_gap_eV": 2.58, "least_direct_gap_eV": 2.58, "magnetic_order": "none"}, "structure": {"cell": {"a": 5.992}, "sites": [["Cu", "4a", 0, 0, 0], ["I", "4c", 0.25, 0.25, 0.25]], "relaxed_in": "HSEsol", "starting_structure": "a measured one from the Crystallography Open Database", "before_relaxation": {"space_group": "F-43m", "cell": {"a": 6.054}, "sites": [["Cu", "4a", 0, 0, 0], ["I", "4c", 0.25, 0.25, 0.25]]}}, "measured": ["Measured at an unlisted temperature: a = 6.054 Å (Hull and Keen, Physical Review B, 1994; COD 9013920). The relaxed volume is 3.0% smaller."], "notes_on_the_results": {"notes": ["Relaxed CuI: space group F-43m, 2 atoms in the primitive cell, 26.89 Å³ per atom, 5.88 g/cm³", "Neighbours: Cu has 4 I at 2.59 Å [CuI₄ tetrahedron]. I has 4 Cu at 2.59 Å.", "Formation energy: −0.363 eV per atom, from fcc Cu (space group Fm-3m) and solid I₂ (space group Cmce).", "Magnetism: no moments.", "r²SCAN had relaxed the crystal to 27.31 Å³ per atom.", "Band gap (HSEsol): 2.58 eV, direct, at Γ. Spin–orbit coupling, which is left out, may narrow this gap. In our tests on 207 iodides, pooled over methods from PBE and r²SCAN to hybrids and G₀W₀, it took 0.2 eV off the gap in the median, and up to 0.5. On this structure r²SCAN's gap is 1.71 eV, and direct."]}, "run_times": {"this_calculation": ["r²SCAN single point, 4 runs (2 atoms): from 1 s (5×5×5 k-mesh) to 4 s (6×6×6 k-mesh, spin-polarised) on 4 vCPUs, summing to 9 s.", "r²SCAN relaxation (2 atoms, 6×6×6 k-mesh, 3 steps): 5 s on 4 vCPUs (Intel Xeon 6975P-C).", "HSEsol relaxation (2 atoms, 5×5×5 k-mesh, 3 steps): 11 s on 16 vCPUs (Intel Xeon).", "r²SCAN single point with band energies, 2 runs (2 atoms, 6×6×6 k-mesh): 2 s (bands at 45 k-points) and 2 s (bands at 8 k-points) on 4 vCPUs (Intel Xeon).", "HSEsol single point with band energies (2 atoms, 6×6×6 k-mesh, bands at 1 k-point): 6 s on 16 vCPUs (Intel Xeon).", "Together these used 5.7 vCPU-minutes."]}}